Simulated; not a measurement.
{"formula": "Rb2TeI4", "space_group": "I4/mmm", "property": "refractive index and optical absorption", "method": {"name": "r²SCAN+rVV10 by independent particles, moved to HSE06's gap, without excitons, local fields, phonons or spin–orbit coupling", "program": "dft", "known_error": "In our tests on 54 crystals with direct gaps over 1.2 eV, it missed the refractive index measured below the gap by 3% on average, while Abbe numbers were about a quarter too high, and absorption near the edge was often only half the measured."}, "notes": ["Local fields, which are strong in a molecule or a molecular ion, would lower the index most along its bonds, and can halve the birefringence. If p, d or f levels of Te and I form a band edge, spin–orbit coupling mixes them, which can brighten a weak or forbidden transition, though not one that parity forbids, and can shrink the spread between polarisations.", "The onsets share the error of HSE06's gap. In our tests on 150 semiconductors to which it gave 1 to 4 eV, HSE06 missed the measured gap by 0.3 eV on average, and was up to about 1 eV too narrow in ionic ones.", "Coordinates of k are in the reciprocal axes of the conventional cell.", "The remaining notes are on the crystal's structure and ground state.", "The gap of a halide in r²SCAN+rVV10 is typically 25 to 35% too narrow, by our tests."], "caution": "Some of these results are doubtful; see the notes after them.", "values": {"refractive_index_at_long_wavelengths": 2.17, "electronic_permittivity": 4.69, "refractive_index_at_589_nm": 2.38, "refractive_index_at_589_nm_by_polarisation": {"across c": 2.62, "along c": 1.79}, "birefringence_at_long_wavelengths": 0.601, "birefringence_at_589_nm": 0.828, "abbe_number": null, "onset_of_direct_absorption_at_1_per_μm_eV": 2.94, "onset_above_band_gap_eV": 0.7, "onset_of_direct_absorption_at_10_per_μm_eV": 3.26, "direct_absorption_at_589_nm_per_μm": 0, "efficiency_of_an_ideal_solar_cell_0.5_μm_thick_by_direct_absorption_percent": 8.5}, "structure": {"cell": {"a": 8.342, "c": 9.216}, "sites": [["Rb", "4d", 0, 0.5, 0.25], ["Te", "2a", 0, 0, 0], ["I", "8h", 0.2529, 0.2529, 0]], "relaxed_in": "r²SCAN+rVV10", "starting_structure": "a calculated one from the Alexandria database"}, "ground_state": {"method": "r²SCAN+rVV10", "program": "dft", "energy_above_hull_meV_per_atom": 31, "magnetic_order": "none"}, "notes_on_the_results": {"notes": ["Every transition is moved up by 0.60 eV, which makes the least direct gap 2.35 eV, as in HSE06. The band gap in HSE06 is 2.24 eV, and without phonons nothing is absorbed between the two.", "The transition across r²SCAN+rVV10's least direct gap, at a point near k = (0.53, 0, 0), is weak: its Kane energy 2|p|²/m is 0.04 eV, as a mean over polarisations (0.00 across c and 0.11 along c). The first transition at that point whose mean Kane energy is 1 eV or more lies 0.94 eV higher.", "Direct absorption that is under 1 per μm, but can still matter in a thick piece, begins at the least direct gap of 2.35 eV.", "Some polarisation reaches 1 per μm at 2.37 eV, and each has done so by 2.79 eV. But they don't all reach it at once until 4.83 eV. By axis, it is first reached at 2.79 eV across c and 2.37 eV along c.", "Up to 9 eV, the mean ε₂, smoothed by 0.1 eV, has peaks of 10 at 3.5 eV, 1.7 at 6.1 eV and 5.6 at 8.0 eV.", "The mean index rises by 0.2230 from 656 to 486 nm, for an Abbe number of 6.2, which doesn't count, since the crystal absorbs at or near those wavelengths.", "Sunlight (AM1.5G) offers 9.9 mA/cm² above the band gap of 2.24 eV, of which a film 500 nm thick on a mirror, with no reflection at its front, absorbs 4.8 by direct transitions. With only the radiative loss of a perfect absorber with that gap, a film's efficiency would be 8.5%.", "Spin–orbit coupling, which is left out, narrows the least direct gap by 0.05 eV, and may move the onsets by as much."]}, "run_times": {"this_property": ["HSE06 single point with band energies (7 atoms, 3×3×3 k-mesh, bands at 6 k-points): 8 s on 16 vCPUs (AMD EPYC 9R45).", "r²SCAN+rVV10 single point with independent-particle optics (7 atoms, 75 k-points, 104 bands, k·p interpolation between the k-points): 63 s on 4 vCPUs (Intel Xeon).", "r²SCAN+rVV10 single point with independent-particle optics (7 atoms, 75 k-points, 1 k-point for the optics, 17 empty bands): 13 s on 4 vCPUs (AMD EPYC).", "Together these used 7.2 vCPU-minutes."]}}